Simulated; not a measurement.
{"formula": "TlCuCrCl6", "space_group": "C2", "property": "band gap", "method": {"name": "HSE06, without phonons or spin–orbit coupling, but for the values that name the coupling", "program": "dft", "known_error": "In our tests on 44 magnetic insulators of 3d metals, HSE06 missed the measured gap, mostly an edge of absorption, by 0.7 eV on average, and was usually too wide."}, "notes": ["Whether the gap is direct is judged in the zone of the magnetic cell, which is twice as large as the crystal's primitive cell and folds its bands.", "That is with the moments along c, and is only an estimate, since a magnet's band edges may be other states in the two methods.", "The remaining notes are on the crystal's structure and ground state.", "r²SCAN binds monovalent Cu in halides too weakly against divalent Cu and the metal, by 0.3 to 0.5 eV for each Cu atom in our tests against measurement. So it makes the real CuCl, CuBr and CuI unstable, and halides with less Cu too stable.", "r²SCAN+U+rVV10 can choose the wrong magnetic order, or give one to a crystal that really has none."], "caution": "The crystal's structure or ground state is in some doubt; see the notes after the results.", "values": {"band_gap_eV": 2.27, "gap_type": "indirect, but nearly direct", "least_direct_gap_eV": 2.3, "band_gap_with_spin_orbit_eV": 2.26, "sizes_of_the_largest_moments_within_atomic_spheres_μB": {"Cr": 2.74, "Cu": 0.67}}, "structure": {"cell": {"a": 6.417, "b": 10.386, "c": 6.961, "beta": 92.99}, "sites": [["Tl", "2a", 0, 0, 0], ["Cu", "2b", 0, 0.3196, 0.5], ["Cr", "2b", 0, 0.6567, 0.5], ["Cl", "4c", 0.1252, 0.4831, 0.6977], ["Cl", "4c", 0.1613, 0.8003, 0.7147], ["Cl", "4c", 0.1912, 0.1656, 0.6723]], "relaxed_in": "r²SCAN+U+rVV10 (U = 1 eV on Cr)", "starting_structure": "a calculated one from the Alexandria database"}, "ground_state": {"method": "r²SCAN+U+rVV10", "program": "dft", "energy_above_hull_meV_per_atom": 54, "band_gap_eV": 0.77, "band_gap_with_spin_orbit_eV": 0.76, "magnetic_order": "antiferromagnetic"}, "notes_on_the_results": {"notes": ["The gap with spin–orbit coupling is HSE06's, less the 0.01 eV that the coupling takes from the gap in r²SCAN+U+rVV10 on this structure.", "The remaining notes are on the crystal's structure and ground state.", "The crystal's relaxation began in space group P312 with 9 atoms in the primitive cell, and didn't keep that symmetry."]}, "run_times": {"this_property": ["HSE06 single point with band energies (18 atoms, 24 k-points, bands at 4 k-points, spin-polarised): 96 s on 16 vCPUs (Intel Xeon)."]}}